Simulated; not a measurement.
{"title": "H₂O breaking the last Si–O back bond of (*O)Si(OH)₃, on amorphous SiO₂ with 1.4 free OH per nm² (after 2 H₂O), at site 2", "sort": "cleavage of the last back bond", "process": "chemical etching, by neutral molecules or atoms in a vacuum, with no ions, light or solvent", "equation": "(*O)Si(OH)₃ + H₂O(g) → *OH + Si(OH)₄(g)", "notation": "A star marks an atom that is bound to the rest of the solid, a dot a dangling bond, and (g) one molecule or atom in the gas.", "surface": "amorphous SiO₂ with 1.4 free OH per nm². The surface had already been through (*O)₃Si(OH) + H₂O(g) → (*O)₂Si(OH)₂ + *OH. Then came (*O)₂Si(OH)₂ + H₂O(g) → (*O)Si(OH)₃ + *OH. Each earlier step gave the lowest such product that a search found, whatever its barrier. The values are those of this slab's site 2 alone, and a glass's other sites can differ widely, even with the same formula.", "molecules": ["H₂O, water"], "series": [{"series": "A molecule breaks one of a surface atom's bonds (the etchant: H₂O; the surface: amorphous SiO₂ with 1.4 free OH per nm²; the site: 2; the bond: to *O (a back bond); the atom's end groups: (OH)₃; the atom's bonds to the solid: 1; the earlier steps: 2 × H₂O)", "what_changes": "the proton's relay", "here": "none"}, {"series": "A molecule breaks one of a surface atom's bonds (the etchant: H₂O; the proton's relay: none; the atom's end groups: (OH)₃; the atom's bonds to the solid: 1; the earlier steps: 2 × H₂O; the kind of bond: one to the solid)", "what_changes": "the surface and its site", "here": "amorphous SiO₂ with 1.4 free OH per nm²; site 2; (*O)Si(OH)₃; bond to *O (a back bond)"}, {"series": "A molecule breaks one of a surface atom's bonds (the etchant: H₂O; the proton's relay: none; the surface: amorphous SiO₂ with 1.4 free OH per nm²; the site: 2; the atom's end groups at first: (OH); the kind of bond: one to the solid; the earlier steps' gas: H₂O)", "what_changes": "the number of earlier steps on that atom", "here": "2, (*O)Si(OH)₃, bond to *O (a back bond)"}], "method": {"slab": "The slab was cut from a glass that the learned potential PET-MAD-S 1.6 quenched from the melt, and that r²SCAN+rVV10 relaxed to zero stress. Its lower part is held, and the cut bonds there are capped with H or OH. That potential chose which silanols to condense, and annealed the top, and r²SCAN+rVV10 then chose among several forms. For this record DFT relaxed all but the 34 held atoms of the slab's 101 (Si₂₉H₁₂O₆₀), in a periodic cell of 12.05 by 12.04 Å at 91° (1.45 nm²) that is 25 Å high. The cell's sides and the held atoms' places were set beforehand, with our DFT code, another plane-wave PAW code.", "dft": "Plane-wave PAW DFT in VASP 6.6.1, with a cutoff of 500 eV, the Γ point alone, Gaussian smearing of 0.01 eV and a dipole correction. Each gas is one molecule in a box, at the same cutoff. The PAW datasets are VASP's H_GW, O_GW_new and Si, whose projectors are applied in real space on slabs. Structures were converged on r²SCAN+rVV10's own forces, to 0.03 eV/Å unless a doubt says otherwise, by our optimiser, in which a learned potential only chooses the next point. Each energy is then a single point from a fresh start, with its total moment held at a whole number. Where a closed shell on a slab had orbitals that polarise easily, or a narrow gap, a start with opposed moments was tried too, and a triplet if that won, if the gap was narrow or, in r²SCAN+rVV10, if one atom had filled and empty levels close together. A molecule with a small gap was tried at other total moments. Other methods began from r²SCAN+rVV10's moments, and on a slab kept an open shell's total. The lowest state is given, and that search can miss a lower one. The values in HSE06-D3(BJ), rev-vdW-DF2 and RPBE are such single points on r²SCAN+rVV10's structures, and not those methods' own minima or saddles. RPBE has no dispersion term, so can put a state that dispersion binds, as it does a large adsorbed molecule, far too high. Short launches in RPBE start each run, seed its spins, and print the charges of r²SCAN+rVV10's orbitals, which they then hold still. Their energies and forces, of which VASP can warn, aren't used. HSE06's exact exchange is on VASP's coarser grid (PRECFOCK = Fast), which by an estimate puts about 1% of such cases off by 0.02 to 0.05 eV, or over 10% of a small value.", "search": "Paths were searched with the potential PET-MAD (PET-MAD-S 1.6, learned from r²SCAN without spin), with D3(BJ) added. From 1 choice of reacting atoms it relaxed 239 poses with the bonds half made, tried to climb from 28 of them to saddles, and drove the bonds from 16 other starts, and found 44 paths, repeats included. 9 of the lowest paths were then tried in DFT. The record gives one that runs downhill from the gas if there is one, and otherwise the lowest, preferring those without side reactions. Each saddle has a negative curvature in DFT, and was followed down on both sides. A lower path, or another reaction altogether, may exist. Any barrier between the gas and the path's start wasn't searched for in DFT. Beside those counts, a second search from 40 new starts, with another learned potential, offered DFT two further paths. The lowest product was also sought by a second search, from new starts.", "clusters": "A value “on a cluster” is the slab's in HSE06-D3(BJ), plus the named method's less HSE06-D3(BJ)'s on H18O10Si5, which is cut from each structure around the reacting atoms, with H on its 13 cut bonds. A gas is its own cluster. Those runs are PySCF's, all-electron and scalar-relativistic (X2C), with density fitting and no counterpoise correction. The functionals are in x2c-TZVPPall with added diffuse functions, and the VV10 and rVV10 terms are evaluated on densities that were converged without them. Whatever the cluster leaves out, such as most of a molecule's binding by dispersion, stays the hybrid's. As a test of the cut, the change from r²SCAN+rVV10 to HSE06-D3(BJ) in the barrier differs by 0.04 eV between cluster and slab, or 2% of that value. In six steps of deposition, ωB97M-V's values on a cluster lay a mean 0.07 eV (6%) from its values on the whole slab in our DFT code, mostly binding more, and 0.19 eV (25%) for one adsorption.", "zero_point_terms": "They are harmonic, from the vibrations of 12 atoms at and around the reacting bonds, with all the others held. DFT's are from central differences of 0.03 Å, which soften the turning of an X–H, so that a free H₂'s or HF's reads up to about 200i cm⁻¹. "}, "known_errors": ["Where 17 saddles from the same search were set against experiments, mostly for small molecules on silicon and metals, r²SCAN+rVV10's energy from the gas was off by 0.38 eV on average (70% of their mean size), and too low in 16. Against seven measured activation energies of eliminations from silanes, halodisilanes and germanes in the gas, r²SCAN+rVV10 with zero-point terms was off by 0.18 eV on average (8%), and missed our mark on the changes between like reactions (0.28 eV off, or about 100% of their mean size). On those molecules ωB97M-V (7%) and CCSD(T) (5%) met our marks. The highest step of one atom's removal didn't predict the measured activation energies of eight whole etches of Si and SiO₂, and missed our mark. Three of those, all by halogens or their atoms, had a stage for which no path to a stable product was found, and the other five were off by 0.8 eV on average (about 80%). These checks, and any counts of repeated searches, are from calculations in our DFT code, another code. The quickest 26 of 28 steps that were searched afresh in both codes had the same sort of outcome, though in one a search found only a part of the path. Their r²SCAN+rVV10 barriers and other energies differed by a mean 0.018 eV (under 2%), and by at most 0.05 eV but for two reaction energies (0.13 and 0.28 eV), whose searches probably found different products. The other 2 weren't compared.", "In a random 44 steps with a whole barrier, a harder search from another seed moved that by a mean 0.04 eV (3%), and lowered no highest saddle by over 0.05 eV, but in two it found only a barrier 0.3 or 0.5 eV (5 or 48%) higher. Of eight with a partial or stray path, it lowered one by 1.05 eV (75% of those barriers' mean). Of 11 with no barrier, it gave a saddle in one. ", "Energies are electronic ones, extrapolated to no smearing, with no zero-point, thermal or entropy terms and no spin–orbit coupling. They hold for this slab and coverage, and the slab's size wasn't varied for this case.", "A surface that earlier steps prepared may not be in its lowest form. "], "doubts": ["This is one patch of 1.5 nm² of one glass, whose sites differ from each other and from other patches'. It has strained small rings, and hollows about 5 Å deep. Its two silanols are a vicinal pair, with no hydrogen bond. One top Si is strongly flattened, and may be unusually reactive.", "Some of these results are doubtful; see the notes after them."], "reacting_bonds": {"mechanism_searched": "The reacting Si atom gains OH, and the O atom from which it parts gains H.", "site_and_mechanism": "directly", "bonds_to_form": ["Si72–O102", "O70–H103"], "bonds_to_break": ["O102–H103", "Si72–O70"]}, "outcome": "One saddle was found on the path. The step's largest rise is from the adsorbed complex to the products apart.", "values": [{"quantity": "barrier", "definition": "The energy of the saddle less that of the adsorbed complex. The path itself starts 1.68 eV above the latter, and no barrier between those two was calculated.", "eV": {"r²SCAN+rVV10": 2.0, "HSE06-D3(BJ)": 2.03, "rev-vdW-DF2": 1.79, "RPBE": 1.99, "ωB97M-V on a cluster": 2.07}, "agreement": "The slab's 3 methods with dispersion span 0.24 eV, or 12% of r²SCAN+rVV10's value.", "zero_point_term_to_add_eV": {"r²SCAN+rVV10": -0.1}}, {"quantity": "saddle's energy from the gas", "definition": "The energy of the saddle less that of the reactants apart. It's negative where the saddle lies below the gas's level.", "eV": {"r²SCAN+rVV10": 0.64, "HSE06-D3(BJ)": 0.78, "rev-vdW-DF2": 0.62, "RPBE": 1.34, "ωB97M-V on a cluster": 0.78}, "agreement": "The slab's 3 methods with dispersion agree on the sign, and span 0.16 eV, or 25% of r²SCAN+rVV10's value. RPBE, without dispersion, has the same sign as r²SCAN+rVV10.", "zero_point_term_to_add_eV": {"r²SCAN+rVV10": 0.06}}, {"quantity": "reverse barrier", "definition": "The energy of the saddle less that of the path's end.", "eV": {"r²SCAN+rVV10": 0.98, "HSE06-D3(BJ)": 1.07, "rev-vdW-DF2": 0.94, "RPBE": 1.22, "ωB97M-V on a cluster": 1.06}, "agreement": "The slab's 3 methods with dispersion span 0.13 eV, or 13% of r²SCAN+rVV10's value.", "zero_point_term_to_add_eV": {"r²SCAN+rVV10": -0.03}}, {"quantity": "largest rise", "definition": "Each method's own largest rise from one state to a later one, between the reactants and the products, among the states that it calculated. In r²SCAN+rVV10 it's from the adsorbed complex to the products apart.", "eV": {"r²SCAN+rVV10": 2.18, "HSE06-D3(BJ)": 2.11, "rev-vdW-DF2": 1.96, "RPBE": 1.99, "ωB97M-V on a cluster": 2.14}, "agreement": "The slab's 3 methods with dispersion span 0.22 eV, or 10% of r²SCAN+rVV10's value.", "zero_point_term_to_add_eV": {"r²SCAN+rVV10": -0.15}}, {"quantity": "adsorption energy", "definition": "The energy of the adsorbed complex less that of the reactants apart. It's negative where the gas binds, before it reacts. Only places near the reacting sites were searched.", "eV": {"r²SCAN+rVV10": -1.36, "HSE06-D3(BJ)": -1.25, "rev-vdW-DF2": -1.16, "RPBE": -0.65, "ωB97M-V on a cluster": -1.29}, "agreement": "The slab's 3 methods with dispersion agree on the sign, and span 0.20 eV, or 15% of r²SCAN+rVV10's value. RPBE, without dispersion, has the same sign as r²SCAN+rVV10.", "zero_point_term_to_add_eV": {"r²SCAN+rVV10": 0.16}}, {"quantity": "reaction energy", "definition": "The energy of the products apart less that of the reactants apart. It's negative where the step releases energy. The surface after was relaxed from this path's end, and may not be in its lowest form.", "eV": {"r²SCAN+rVV10": 0.83, "HSE06-D3(BJ)": 0.86, "rev-vdW-DF2": 0.8, "RPBE": 0.25, "ωB97M-V on a cluster": 0.85}, "agreement": "The slab's 3 methods with dispersion agree on the sign, and span 0.06 eV, or 7% of r²SCAN+rVV10's value. RPBE, without dispersion, has the same sign as r²SCAN+rVV10.", "zero_point_term_to_add_eV": {"r²SCAN+rVV10": 0.01}}, {"quantity": "reaction energy to the lowest product found", "definition": "The same equation's energy, to the lowest product of a separate search over sites and conformers, which a learned potential proposed and DFT relaxed. No path to that product was calculated. This case's series take this value. Its route or site: directly. In it O70 is bonded to H103 and Si79; H103 is bonded to O70.", "eV": {"r²SCAN+rVV10": 0.76, "HSE06-D3(BJ)": 0.8, "rev-vdW-DF2": 0.72, "RPBE": 0.18}, "agreement": "The slab's 3 methods with dispersion agree on the sign, and span 0.08 eV, or 11% of r²SCAN+rVV10's value. RPBE, without dispersion, has the same sign as r²SCAN+rVV10."}, {"quantity": "reaction energy before anything leaves", "definition": "The energy of the path's end less that of the reactants apart.", "eV": {"r²SCAN+rVV10": -0.34, "HSE06-D3(BJ)": -0.29, "rev-vdW-DF2": -0.32, "RPBE": 0.12, "ωB97M-V on a cluster": -0.29}, "agreement": "The slab's 3 methods with dispersion agree on the sign, and span 0.05 eV, or 15% of r²SCAN+rVV10's value. RPBE, without dispersion, has the opposite sign to r²SCAN+rVV10.", "zero_point_term_to_add_eV": {"r²SCAN+rVV10": 0.09}}, {"quantity": "desorption energy of what leaves", "definition": "The energy of the products apart less that of the path's end. It includes the surface's relaxation afterwards, and no barrier to it was searched for.", "eV": {"r²SCAN+rVV10": 1.17, "HSE06-D3(BJ)": 1.15, "rev-vdW-DF2": 1.12, "RPBE": 0.13, "ωB97M-V on a cluster": 1.14}, "agreement": "The slab's 3 methods with dispersion agree on the sign, and span 0.05 eV, or 4% of r²SCAN+rVV10's value. RPBE, without dispersion, has the same sign as r²SCAN+rVV10.", "zero_point_term_to_add_eV": {"r²SCAN+rVV10": -0.08}}], "rate_constants": {"about": "log₁₀ of rates in s⁻¹ over one saddle at one site, by harmonic transition-state theory. Each takes its method's energies, and r²SCAN+rVV10's quantum vibrations of the atoms that the zero-point terms cover, with those under 50 cm⁻¹ raised to that. The spread is that of the methods with dispersion. It isn't the whole error, since tunnelling, other paths, anharmonic motion and the other atoms' entropy are left out. None is given where a barrier is too low for the theory, or from a molecule that the method binds by under 3kT. They haven't been checked against measurements, and aren't rates of growth or etching.", "tables": [{"of": "From the gas over the saddle. It's for a free site and an ideal gas at 1 Torr, and holds while adsorbed molecules mostly desorb again. None is given where they would mostly fill the site. The products lie above this saddle, so the whole step can be far slower. ", "rates": [{"celsius": 250, "log10_per_second": {"r²SCAN+rVV10": null, "HSE06-D3(BJ)": -6.2, "rev-vdW-DF2": -4.6, "RPBE": -11.6, "ωB97M-V on a cluster": -6.1}}, {"celsius": 600, "log10_per_second": {"r²SCAN+rVV10": -2.2, "HSE06-D3(BJ)": -3.0, "rev-vdW-DF2": -2.1, "RPBE": -6.3, "ωB97M-V on a cluster": -3.0}, "spread_in_decades": 0.9}]}, {"of": "From the adsorbed complex over the saddle. The molecule can desorb instead, so this doesn't rank gases by how readily they react. The products lie above this saddle, so the whole step can be far slower. ", "rates": [{"celsius": 25, "log10_per_second": {"r²SCAN+rVV10": -19.1, "HSE06-D3(BJ)": -19.7, "rev-vdW-DF2": -15.5, "RPBE": -19.0, "ωB97M-V on a cluster": -20.3}, "spread_in_decades": 4.8}, {"celsius": 250, "log10_per_second": {"r²SCAN+rVV10": -5.2, "HSE06-D3(BJ)": -5.5, "rev-vdW-DF2": -3.1, "RPBE": -5.1, "ωB97M-V on a cluster": -5.8}, "spread_in_decades": 2.7}, {"celsius": 600, "log10_per_second": {"r²SCAN+rVV10": 2.3, "HSE06-D3(BJ)": 2.1, "rev-vdW-DF2": 3.5, "RPBE": 2.3, "ωB97M-V on a cluster": 1.9}, "spread_in_decades": 1.6}]}, {"of": "Backwards from the path's end over the saddle. The molecule can desorb instead, so this doesn't rank gases by how readily they react.", "rates": [{"celsius": 25, "log10_per_second": {"r²SCAN+rVV10": -3.9, "HSE06-D3(BJ)": -5.4, "rev-vdW-DF2": -3.2, "RPBE": null, "ωB97M-V on a cluster": -5.2}, "spread_in_decades": 2.2}, {"celsius": 250, "log10_per_second": {"r²SCAN+rVV10": 3.0, "HSE06-D3(BJ)": 2.2, "rev-vdW-DF2": 3.4, "RPBE": null, "ωB97M-V on a cluster": 2.2}, "spread_in_decades": 1.2}, {"celsius": 600, "log10_per_second": {"r²SCAN+rVV10": 6.6, "HSE06-D3(BJ)": 6.1, "rev-vdW-DF2": 6.9, "RPBE": null, "ωB97M-V on a cluster": 6.2}, "spread_in_decades": 0.8}]}]}, "states": {"about": "All of these are r²SCAN+rVV10's, unless a key names another method. An atom's number is its place in the cell, and a bonded neighbour is any atom within about 1.3 times the sum of the covalent radii, which at a saddle can be a mere contact. Energies count from the surface before the step, with any arriving gas far away. An imaginary wavenumber is from DFT's curvature along a direction that the optimiser's model gave, so its size is roughly a lower limit. Stiff vibrations are the harmonic ones above 1300 cm⁻¹, of the atoms around the reacting bonds alone. A slab's gap and edges are those of the whole thin slab at its k-points, surface states and underside included, so they aren't the material's own. Where a molecule has no bound empty level, its LUMO is a state of its box. The dipole is the whole cell's, and is positive where its positive end is on top. Bader's charges are from VASP's smooth valence density, in basins that critic2 found, and in tests lay up to 0.23 e from those of our DFT code (about 6% of Si's, and 10% of H's). ", "in_order": [{"state": "the surface before the step", "is": "a minimum", "lengths_Å": {"Si72–O70": 1.64}, "stiff_vibrations_per_cm": [3474, 3734, 3860], "bonded_neighbours_Å": {"O70": "Si79 1.62, Si72 1.64", "Si72": "O99 1.62, O96 1.63, O91 1.63, O70 1.64"}, "bader_charges_e": {"O70": -1.64, "Si72": 3.23}, "gap_eV": {"r²SCAN+rVV10": 5.92, "HSE06-D3(BJ)": 7.07}, "band_edges_from_the_vacuum_eV": {"r²SCAN+rVV10": {"highest_filled": -8.07, "lowest_empty": -2.15}, "HSE06-D3(BJ)": {"highest_filled": -9.01, "lowest_empty": -1.94}}, "dipole_e_Å": -0.55, "angles_deg": {"Si72–O70–Si79": 131}}, {"state": "the arriving gas", "is": "a molecule of H₂O", "lengths_Å": {"O102–H103": 0.96}, "stiff_vibrations_per_cm": [1629, 3778, 3882], "bonded_neighbours_Å": {"O102": "H103 0.96, H104 0.96", "H103": "O102 0.96"}, "bader_charges_e": {"O102": -1.25, "H103": 0.62}, "homo_lumo_gap_eV": {"r²SCAN+rVV10": 7.19, "HSE06-D3(BJ)": 7.95}}, {"state": "the adsorbed complex", "is": "a minimum off the path, the lowest that was found with the gas whole, which may lie at another site", "energy_eV": -1.36, "lengths_Å": {"O102–H103": 1.01, "O102–Si71": 1.83, "H103–O99": 1.7}, "stiff_vibrations_per_cm": [1610, 3000, 3353, 3624, 3705, 3852], "bonded_neighbours_Å": {"Si71": "O65 1.68, O66 1.73, O78 1.73, O90 1.77, O102 1.83", "O99": "H101 0.99, Si72 1.64", "O102": "H104 0.97, H103 1.01, Si71 1.83", "H103": "O102 1.01"}, "bader_charges_e": {"Si71": 3.24, "O99": -1.5, "O102": -1.4, "H103": 0.73, "sum over the atoms from the gas": 0.01}, "gap_eV": {"r²SCAN+rVV10": 5.81, "HSE06-D3(BJ)": 6.83}, "dipole_e_Å": 0.16, "other_bonds_since_the_reactants": "Si71–O102 formed"}, {"state": "the path's start", "is": "a minimum", "energy_eV": 0.32, "lengths_Å": {"Si72–O102": 1.87, "O70–H103": 2.39, "O102–H103": 0.97, "Si72–O70": 1.75}, "other_bonds_since_the_reactants": "O50–Si71 formed"}, {"state": "the saddle", "is": "a saddle", "energy_eV": 0.64, "lengths_Å": {"Si72–O102": 1.74, "O70–H103": 1.53, "O102–H103": 1.02, "Si72–O70": 2.27}, "angles_deg": {"H103–O102–Si72": 100, "O70–Si72–O102": 68, "O102–H103–O70": 125, "Si72–O70–H103": 66}, "imaginary_wavenumber_per_cm": 224, "stiff_vibrations_per_cm": [1379, 2782, 2872, 3419, 3804, 3856], "bonded_neighbours_Å": {"O70": "Si79 1.60, Si72 2.27", "Si72": "O96 1.63, O91 1.64, O99 1.64, O102 1.74, O70 2.27", "O102": "H104 1.02, H103 1.02, Si72 1.74", "H103": "O102 1.02"}, "bader_charges_e": {"O70": -1.53, "Si72": 3.22, "O102": -1.49, "H103": 0.7}, "gap_eV": {"r²SCAN+rVV10": 5.58, "HSE06-D3(BJ)": 6.69}, "dipole_e_Å": -0.51, "other_bonds_since_the_reactants": "O50–Si71 formed"}, {"state": "the path's end", "is": "a minimum", "energy_eV": -0.34, "lengths_Å": {"Si72–O102": 1.66, "O70–H103": 0.99, "O102–H103": 1.66, "Si72–O70": 3.29}, "stiff_vibrations_per_cm": [3286, 3551, 3619, 3712, 3858], "bonded_neighbours_Å": {"O70": "H103 0.99, Si79 1.61", "Si72": "O99 1.62, O91 1.62, O96 1.63, O102 1.66", "O102": "H104 0.97, Si72 1.66", "H103": "O70 0.99"}, "bader_charges_e": {"O70": -1.52, "Si72": 3.23, "O102": -1.51, "H103": 0.71}, "gap_eV": {"r²SCAN+rVV10": 5.75, "HSE06-D3(BJ)": 6.91}, "dipole_e_Å": -0.59, "other_bonds_since_the_reactants": "O50–Si71 formed"}, {"state": "the surface after the step", "is": "a minimum", "lengths_Å": {"O70–H103": 0.96}, "stiff_vibrations_per_cm": [3804], "bonded_neighbours_Å": {"O70": "H103 0.96, Si79 1.63", "H103": "O70 0.96"}, "bader_charges_e": {"O70": -1.49, "H103": 0.69}, "gap_eV": {"r²SCAN+rVV10": 5.93, "HSE06-D3(BJ)": 7.02}, "band_edges_from_the_vacuum_eV": {"r²SCAN+rVV10": {"highest_filled": -7.73, "lowest_empty": -1.81}, "HSE06-D3(BJ)": {"highest_filled": -8.66, "lowest_empty": -1.64}}, "dipole_e_Å": -0.2}, {"state": "the leaving gas", "is": "a molecule of SiH₄O₄", "lengths_Å": {"Si72–O102": 1.63}, "stiff_vibrations_per_cm": [3853, 3854, 3856, 3858], "bonded_neighbours_Å": {"Si72": "O96 1.63, O102 1.63, O91 1.63, O99 1.63", "O102": "H104 0.96, Si72 1.63"}, "bader_charges_e": {"Si72": 3.23, "O102": -1.46}, "homo_lumo_gap_eV": {"r²SCAN+rVV10": 7.22, "HSE06-D3(BJ)": 7.94}}]}, "structures": {"about": "Positions in Å of the reacting groups and the atoms that hold them, with the vacuum along +z. The minima and saddles are r²SCAN+rVV10's. The slab is periodic in its plane, so two bonded atoms may be printed a cell apart.", "the path's start": "O70 9.76 6.94 14.87; Si72 8.58 7.25 16.13; Si79 11.32 6.55 14.97; O91 9.72 6.91 17.29; H92 9.40 7.13 18.17; O96 7.50 6.10 15.60; H98 7.58 5.87 14.66; O99 7.49 8.00 17.19; H101 6.61 7.62 17.15; O102 8.58 8.93 15.31; H103 9.22 9.26 14.66; H104 7.98 9.64 15.56", "the saddle": "O70 9.69 7.12 14.67; Si72 8.04 7.66 16.13; Si79 11.20 6.62 14.90; O91 9.26 7.39 17.20; H92 9.02 7.68 18.08; O96 7.22 6.39 15.53; H98 7.40 6.14 14.60; O99 6.95 8.45 17.08; H101 6.02 8.33 16.87; O102 8.33 8.92 14.98; H103 9.14 8.54 14.49; H104 8.03 9.88 14.84", "the path's end": "O70 9.79 6.76 14.93; Si72 6.90 7.67 16.20; Si79 11.38 6.48 14.95; O91 7.58 7.23 17.61; H92 7.44 7.82 18.36; O96 6.63 6.25 15.44; H98 6.92 6.18 14.51; O99 5.58 8.54 16.54; H101 5.29 9.27 15.98; O102 7.95 8.53 15.25; H103 9.33 7.62 15.08; H104 7.86 9.47 15.05"}, "notes_on_the_results": {"doubts": ["The path's start lies 1.68 eV above the adsorbed complex. No path up to it was converged, so a higher saddle may lie there.", "In the adsorbed complex a molecule is bonded to Si71, away from the reacting bond. The gas binds there by 1.36 eV in r²SCAN+rVV10, so much of a barrier that counts from there may be its release."]}, "run_times": ["search for the lowest product with the learned potential PET-MAD and D3(BJ), 3 runs (98 to 104 atoms): 332 to 823 s each on 16 vCPUs (AMD EPYC).", "relaxations with the learned potential PET-MAD and D3(BJ) (101 atoms): 857 s on 8 vCPUs (AMD EPYC).", "search for the step's paths with the learned potential PET-MAD and D3(BJ) (104 atoms): 4,297 s on 16 vCPUs (AMD EPYC).", "starts for a second search with the learned potential PET-MAD and D3(BJ) (104 atoms): 442 s on 8 vCPUs (AMD EPYC).", "searches for saddles and their ends with a learned potential, and not DFT (104 atoms): 66 s on one shared H100.", "single points on a second search's paths with the learned potential PET-MAD and D3(BJ) (104 atoms): 329 s on 4 vCPUs (Intel Xeon).", "first guesses at the step's saddles with the learned potential PET-MAD and D3(BJ) (104 atoms): 297 s on 16 vCPUs (Intel Xeon).", "relaxations with a learned potential, and not DFT (95 atoms): 26 s on one shared H100.", "checks of the proposed structures with the learned potential PET-MAD and D3(BJ) (104 atoms): 90 s on 8 vCPUs (AMD EPYC).", "single points of a molecule or a capped cluster in HSE06-D3(BJ), ωB97M-V, r²SCAN+rVV10, in a triple-zeta basis, in PySCF, 4 runs (30 to 33 atoms): 297 to 498 s each on 16 vCPUs (AMD EPYC).", "single points of a molecule or a capped cluster in HSE06-D3(BJ), ωB97M-V, r²SCAN+rVV10, in a triple-zeta basis, in PySCF, 3 runs (3 to 24 atoms): 12 to 239 s each on 8 vCPUs (AMD EPYC)."]}